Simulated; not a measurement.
{"formula": "CaAg4Al8Si", "space_group": "P4mm", "property": "Bader charges", "method": {"name": "r²SCAN, with Bader's analysis of the density", "program": "our DFT code", "known_error": "In our tests on over 100 crystals, our DFT code's and VASP's mean charges of an element differed by 0.01 e in the median, and by about 0.3 e at most, in perchlorates, where our DFT code's match a calculation with all the electrons."}, "notes": ["Sites are numbered by element in the order of the structure's list, and are given only where an element's atoms differ by 0.05 e or more.", "A Bader charge is not an oxidation state: in a salt it's usually smaller, and in an alloy it also counts how the atoms share the space.", "Our own script averages the atoms' charges, and gives any maximum of the density on a bond between two like atoms of a non-metal or metalloid to those atoms.", "Electrons between the atoms, as in an electride, count as an atom's unless the density has a maximum there."], "structure": {"cell": {"a": 4.251, "c": 14.594}, "sites": [["Ca", "1a", 0, 0, 0], ["Ag", "1a", 0, 0, 0.2857], ["Ag", "1a", 0, 0, 0.7015], ["Ag", "1b", 0.5, 0.5, 0.4939], ["Ag", "1b", 0.5, 0.5, 0.9133], ["Al", "2c", 0.5, 0, 0.1855], ["Al", "2c", 0.5, 0, 0.3893], ["Al", "2c", 0.5, 0, 0.5994], ["Al", "2c", 0.5, 0, 0.8067], ["Si", "1b", 0.5, 0.5, 0.0832]], "relaxed_in": "r²SCAN", "starting_structure": "a calculated one, made by putting other elements into a structure from the Materials Project or the Crystallography Open Database and relaxing it with the learned potential PET-OMat"}, "values": {"mean_charges_e": {"Ca": 1.41, "Ag": -2.65, "Al": 1.41, "Si": -2.13}, "charges_of_unlike_sites_e": {"Ag1": -3.08, "Ag2": -2.89, "Ag3": -2.82, "Ag4": -1.82, "Al1": 1.52, "Al2": 1.46, "Al3": 1.45, "Al4": 1.22}, "mean_basin_volumes_Å3": {"Ca": 14.5, "Ag": 32.4, "Al": 11.0, "Si": 31.6}}, "ground_state": {"method": "r²SCAN", "program": "our DFT code", "energy_above_hull_meV_per_atom": 21, "magnetic_order": "none"}, "run_times": {"this_property": ["Our DFT code, r²SCAN single point with Bader charges (14 atoms, 324 k-points): 50 s on 4 vCPUs (AMD EPYC)."]}}